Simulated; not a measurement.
{"formula": "ZrPd3In2", "space_group": "P-3m1", "property": "electric field gradients and quadrupole couplings", "method": {"name": "r²SCAN", "program": "our DFT code", "known_error": "In our tests on 74 crystals, 83 quadrupole couplings of various elements lay typically 10% from the measured ones, and within 25% four times in five, though small ones can be far off."}, "notes": ["The gradients are for atoms at rest. Vzz is the tensor's principal value of largest size. A coupling is the size of eQVzz/h, for the isotope's tabulated quadrupole moment Q (Stone, IAEA, INDC(NDS)-0833, 2021). A site's number counts its element's sites in the structure's order.", "Spin–orbit coupling is left out, which can move the gradients at and beside In. In our tests it moved some heavy elements' by next to nothing, and Bi's in Bi₂Se₃ by over half."], "caution": "Some of these results are doubtful; see the notes after them.", "values": {"sites": {"Zr": {"Vzz_1e21_V_per_m2": 0.84, "asymmetry": 0.0, "isotope": "91Zr", "quadrupole_coupling_size_MHz": 3.56, "highest_NQR_line_MHz": 1.07}, "Pd1": {"Vzz_1e21_V_per_m2": -0.16, "asymmetry": 0.0, "isotope": "105Pd", "quadrupole_coupling_size_MHz": 2.53, "highest_NQR_line_MHz": 0.759}, "Pd2": {"Vzz_1e21_V_per_m2": 4.43, "asymmetry": 0.0, "isotope": "105Pd", "quadrupole_coupling_size_MHz": 70.6, "highest_NQR_line_MHz": 21.2}, "Pd3": {"Vzz_1e21_V_per_m2": null}, "In1": {"Vzz_1e21_V_per_m2": -0.13, "asymmetry": 0.0, "Vzz_axis": "along c (towards a neighbouring Pd)", "isotope": "115In", "quadrupole_coupling_size_MHz": 2.38, "highest_NQR_line_MHz": 0.396}, "In2": {"Vzz_1e21_V_per_m2": 0.5, "asymmetry": 0.0, "Vzz_axis": "along c (towards a neighbouring Pd)", "isotope": "115In", "quadrupole_coupling_size_MHz": 9.36, "highest_NQR_line_MHz": 1.56}, "In3": {"Vzz_1e21_V_per_m2": 0.18, "asymmetry": 0.0, "Vzz_axis": "along c (towards a neighbouring Pd)", "isotope": "115In", "quadrupole_coupling_size_MHz": 3.31, "highest_NQR_line_MHz": 0.551}}}, "structure": {"cell": {"a": 4.658, "c": 11.318}, "sites": [["Zr", "2d", "1/3", "2/3", 0.1658], ["Pd", "2c", 0, 0, 0.252], ["Pd", "2d", "1/3", "2/3", 0.4156], ["Pd", "2d", "1/3", "2/3", 0.9136], ["In", "1a", 0, 0, 0], ["In", "1b", 0, 0, 0.5], ["In", "2d", "1/3", "2/3", 0.6679]], "relaxed_in": "r²SCAN", "starting_structure": "a calculated one from the Alexandria database"}, "ground_state": {"method": "r²SCAN", "program": "our DFT code", "energy_above_hull_meV_per_atom": 22, "magnetic_order": "none"}, "notes_on_the_results": {"notes": ["In 10²¹ V/m², Vzz comes out as +0.06 (asymmetry 0.00) at Pd3. That isn't given as a value, since it changes much with the k-points.", "At In1, a coarser mesh of k-points changes the gradient by 7%.", "At In2, a coarser mesh of k-points changes the gradient by 7%.", "At In3, a coarser mesh of k-points changes the gradient by 10%.", "By Löwdin's projections, In1's p orbital along the axis of Vzz holds 0.86 electrons, and the two across it 0.87 each on average; In2's p orbital along the axis of Vzz holds 0.71 electrons, and the two across it 0.73 each on average; In3's p orbital along the axis of Vzz holds 0.79 electrons, and the two across it 0.79 each on average. These counts move charge from anions to cations, so they compare only between sites with like neighbours, and to about 0.03 electron. In our tests an imbalance of under 0.2 electron followed the gradient poorly.", "The gradient at Pd1 and Pd2 is what is left of large parts that cancel. In our repeats of gradients over 0.3 × 10²¹ V/m² that passed our other checks, our DFT code's and VASP's sizes differed by over a quarter at 3 of 36 sites of Pd and 12 of 55 of Pt.", "At Zr, Pd1 and Pd2, a coarser mesh of k-points may change the gradient by up to a quarter, or by 0.04 × 10²¹ V/m² where it is small."]}, "run_times": {"this_property": ["Our DFT code, r²SCAN single point with electric field gradients (12 atoms, 1,125 k-points): 15 s on 16 vCPUs (AMD EPYC).", "Our DFT code, r²SCAN single point with electric field gradients (12 atoms, 540 k-points): 28 s on 4 vCPUs (AMD EPYC).", "Our DFT code, r²SCAN single point (12 atoms, 540 k-points): 41 s on 4 vCPUs (AMD EPYC).", "Together these used 8.6 vCPU-minutes."]}}